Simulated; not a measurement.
{"formula": "DyMn2", "space_group": "Fd-3m", "property": "plasma frequency and Fermi velocity", "method": {"name": "r²SCAN", "program": "Our DFT code and BoltzTraP2 26.3.1", "known_error": "In our tests on 28 metals, its plasma frequencies missed the measured ones by 13% in the median and were mostly too high, most of all in the magnets Fe and FeSn, at 1.7 and 2.6 times the measured."}, "notes": ["BoltzTraP2 interpolated the bands from 224 irreducible k-points. The sums over the Fermi surface are at 300 K, without spin–orbit coupling, averaged over magnetic domains. The plasma frequency is Drude's, unscreened. All electrons are taken to have one mean free path λ, which isn't calculated. Correlations that make electrons heavier are left out.", "These are the figures of the magnetic order that is given, and can change much with that order.", "The remaining notes are on the crystal's structure and ground state.", "Dy is calculated as trivalent, with its 4f electrons held in the core, so their moment and levels are left out. Its PAW file is pslibrary's, regenerated with an added f projector that was set by agreement with VASP.", "r²SCAN can give a metal moments that are too large, or that the real one lacks, and can choose the wrong order.", "r²SCAN's large moments on Mn made several metals' volumes over 5% too large in our tests."], "caution": "The crystal's structure or ground state is in some doubt; see the notes after the results.", "structure": {"origin_choice": 2, "cell": {"a": 7.815}, "sites": [["Dy", "8a", 0.125, 0.125, 0.125], ["Mn", "16d", 0.5, 0.5, 0.5]], "relaxed_in": "r²SCAN", "starting_structure": "a calculated one from the Materials Project"}, "values": {"plasma_frequency_eV": 1.37, "rms_fermi_velocity_1e5_m_per_s": 1.61, "resistivity_times_mean_free_path_1e-16_ohm_m2": 45.3}, "ground_state": {"method": "r²SCAN", "program": "our DFT code", "energy_above_hull_meV_per_atom": 0, "magnetic_order_without_4f_moments": "antiferromagnetic"}, "notes_on_the_results": {"notes": ["On their own k-mesh, these sums have 0.56 states per eV and atom at the Fermi level.", "The remaining notes are on the crystal's structure and ground state.", "In its magnetic order, a distortion strains the crystal by up to 0.8% and shifts atoms by up to 0.07 Å, which is averaged out in the structure that is given."]}, "run_times": {"this_property": ["Our DFT code, r²SCAN single point with band energies, 5 runs (12 atoms, 392 k-points, spin-polarised): from 33 s (bands at 40 k-points) to 89 s (bands at 320 k-points) on 16 vCPUs, summing to 5.2 min.", "BoltzTraP2, band interpolation and Boltzmann transport, 3 runs (12 atoms, 16 bands): from 5 s (40 irreducible k-points) to 6 s (224 irreducible k-points) on 4 vCPUs (AMD EPYC), summing to 17 s.", "Together these used 85 vCPU-minutes."]}}